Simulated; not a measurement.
{"formula": "Li3VSiO4(CO3)", "space_group": "P2_1/m", "property": "refractive index and optical absorption", "method": {"name": "r²SCAN+U by independent particles, moved to HSE06's gap, without excitons, local fields, phonons or spin–orbit coupling", "program": "dft", "known_error": "We have no test on magnets, and in our tests on 54 other crystals with direct gaps over 1.2 eV, it missed the refractive index measured below the gap by 3% on average."}, "notes": ["In a magnet one shift for all transitions is crude, and those within an ion's own shell, which colour many such crystals, are missing.", "The onsets share the error of HSE06's gap. In our tests on seven magnetic oxides of Ti or V, HSE06's gap was 0.9 to 2.2 eV wider than the measured one.", "The remaining notes are on the crystal's structure and ground state.", "In our tests on oxides, the gap in r²SCAN with a U missed measured ones by 0.5 eV on average, and was about as often too wide as too narrow.", "r²SCAN+U can choose the wrong magnetic order, or give one to a crystal that really has none."], "caution": "Some of these results are doubtful; see the notes after them.", "structure": {"cell": {"a": 4.958, "b": 6.378, "c": 8.312, "beta": 94.91}, "sites": [["Li", "2e", 0.2178, 0.25, 0.11], ["Li", "4f", 0.2515, 0.533, 0.712], ["V", "2e", 0.8091, 0.25, 0.6797], ["Si", "2e", 0.286, 0.25, 0.4192], ["C", "2e", 0.6944, 0.25, 0.9676], ["O", "2e", 0.163, 0.25, 0.5933], ["O", "2e", 0.5147, 0.25, 0.8449], ["O", "2e", 0.6156, 0.25, 0.4477], ["O", "2e", 0.625, 0.25, 0.1117], ["O", "2e", 0.9434, 0.25, 0.9343], ["O", "4f", 0.1783, 0.0549, 0.3033]], "relaxed_in": "r²SCAN+U (U = 1 eV on V)", "starting_structure": "a calculated one from the Materials Project"}, "values": {"refractive_index_at_long_wavelengths": 1.68, "electronic_permittivity": 2.83, "refractive_index_at_589_nm": 1.7, "refractive_index_at_589_nm_by_polarisation": {"at 39° from a": 1.67, "at 3° from b": 1.68, "at 34° from c": 1.75}, "birefringence_at_long_wavelengths": 0.068, "birefringence_at_589_nm": 0.074, "abbe_number": 47, "onset_of_direct_absorption_at_1_per_μm_eV": 3.43, "onset_above_band_gap_eV": 0.01, "onset_of_direct_absorption_at_10_per_μm_eV": 5.57, "direct_absorption_at_589_nm_per_μm": 0, "efficiency_of_an_ideal_solar_cell_0.5_μm_thick_by_direct_absorption_percent": 0.6}, "ground_state": {"method": "r²SCAN+U", "program": "dft", "energy_above_hull_meV_per_atom": 46, "magnetic_order": "antiferromagnetic"}, "notes_on_the_results": {"notes": ["Every transition is moved up by 1.61 eV, which makes the least direct gap 3.43 eV, as in HSE06. That is also its band gap, to within 0.02 eV.", "The transition across r²SCAN+U's least direct gap is forbidden or nearly so: its Kane energy 2|p|²/m is under 0.01 eV. No transition at that point up to 3.0 eV higher has a mean Kane energy of 1 eV.", "Some polarisation reaches 1 per μm at 3.43 eV, but from 3.85 to 4.72 eV none does, and only at 5.61 eV do they all. The first polarisation lies at 37° from b and the last at 22° from c, 88° apart. In between, the strongest absorption falls back to 0.00 per μm, at 3.97 eV.", "Up to 10 eV, the mean ε₂, smoothed by 0.1 eV, has peaks of 0.60 at 5.6 eV, 0.81 at 6.8 eV and 3.3 at 9.4 eV.", "A weaker band lies below the main absorption, and the onset at 1 per μm may be either's."]}, "run_times": {"this_property": ["HSE06 single point with band energies (52 atoms, 18 k-points, bands at 8 k-points, spin-polarised): 2.1 min on 32 vCPUs (Intel Xeon).", "r²SCAN+U single point with independent-particle optics (52 atoms, 80 k-points, 20-point k-mesh for the optics, 291 bands, k·p interpolation between the k-points, spin-polarised): 3.2 min on 16 vCPUs (Intel Xeon).", "r²SCAN+U single point with independent-particle optics (52 atoms, 80 k-points, 1 k-point for the optics, 88 empty bands, spin-polarised): 2.7 min on 16 vCPUs (Intel Xeon).", "Together these used 2.7 vCPU-hours."]}}